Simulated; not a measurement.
{"formula": "Mg2Zn2Al3", "space_group": "C2/m", "property": "relaxed structure and formation energy", "method": {"name": "r²SCAN", "program": "dft", "known_error": "On alloys and other crystals with few anions or none in our tests, it missed measured formation enthalpies by 0.05 eV per atom and volumes by 1.5% on average. Its competing phases and elements may have used any of our builds. Put on one zero, their energies agreed within 0.13 meV per atom in nine of ten, but about one magnetic run in fifty ended in another state."}, "notes": ["A learned potential took the relaxation's first steps, and DFT finished it. No distortion of lower symmetry was looked for, except any that an order of spins or orbitals brings, so the crystal may be unstable against one.", "The hull is built from a list of measured and predicted phases of these elements, in the same method. Most of those were relaxed by a learned potential and then loosely by DFT, which in a few left the potential's cell as it was.", "The states at the Fermi level are averaged over about 0.1 eV.", "A label such as Al1 counts that element's sites, in the structure's order.", "The formation energy is relative to hcp Mg, hcp Zn and fcc Al.", "Our list of phases has no other structure of this formula, so none was compared."], "values": {"formation_energy_eV_per_atom": -0.011, "energy_above_hull_meV_per_atom": 65, "cohesive_energy_eV_per_atom": 2.46, "band_gap_eV": 0.0, "states_at_fermi_level_per_eV_per_atom": 0.33, "unenhanced_sommerfeld_coefficient_mJ_per_K2_per_mol_of_atoms": 0.77, "density_g_per_cm3": 3.49, "volume_Å3_per_atom": 17.69, "magnetic_order": "none", "dimensions_of_bonding": 3, "is_polar": false, "nearest_neighbours_Å": {"Zn–Zn": 2.44, "Zn–Al": 2.56, "Mg–Zn": 2.7}, "neighbours": {"Mg": "5 Zn (1 at 2.70, 2 at 2.83 and 2 at 2.91 Å), 6 Al (1 at 3.10, 4 at 3.15 and 1 at 3.28 Å) and 1 Mg at 3.31 Å", "Zn": "1 Zn at 2.44 Å, 3 Al (1 at 2.56 and 2 at 2.59 Å) and 5 Mg (1 at 2.70, 2 at 2.83 and 2 at 2.91 Å)", "Al1": "2 Zn at 2.56 Å (180° apart), 6 Al (4 at 2.88 and 2 at 2.92 Å) and 4 Mg at 3.15 Å [cuboctahedron]", "Al2": "2 Zn at 2.59 Å, 5 Al (2 at 2.75, 2 at 2.88 and 1 at 2.92 Å) and 4 Mg (1 at 3.10, 2 at 3.15 and 1 at 3.28 Å)"}, "lowest_mixture_of_other_formulas": [{"formula": "MgAl2", "space_group": "P6_3/mmc", "share_of_atoms": 0.429, "formation_energy_eV_per_atom": -0.012, "structure_is_from": "the Materials Project"}, {"formula": "MgZn2", "space_group": "P6_3/mmc", "share_of_atoms": 0.429, "formation_energy_eV_per_atom": -0.165, "structure_is_from": "the Materials Project"}, {"formula": "Al", "share_of_atoms": 0.143}], "energy_above_that_mixture_meV_per_atom": 65}, "structure": {"cell": {"a": 9.386, "b": 4.01, "c": 6.646, "beta": 97.97}, "sites": [["Mg", "4i", 0.376, 0, 0.654], ["Zn", "4i", 0.0885, 0, 0.6524], ["Al", "2a", 0, 0, 0], ["Al", "4i", 0.3106, 0, 0.1258]], "relaxed_in": "r²SCAN", "before_relaxation": {"source": "a calculated one from the Alexandria database", "space_group": "C2/m", "cell": {"a": 9.507, "b": 4.02, "c": 6.736, "beta": 97.2}, "sites": [["Mg", "4i", 0.3766, 0, 0.6588], ["Zn", "4i", 0.0895, 0, 0.6499], ["Al", "2a", 0, 0, 0], ["Al", "4i", 0.3108, 0, 0.1237]]}}, "notes_on_the_results": {"notes": ["No moments survive from a start with parallel spins."]}, "run_times": {"relaxation_and_ground_state": ["The learned potential PET-MAD, first guess at the structure, which DFT may not use (7 atoms): 16 s on 4 vCPUs (AMD EPYC).", "r²SCAN single point, 3 runs (7 atoms): from 8 s (72 k-points, spin-polarised) to 13 s (288 k-points, spin-polarised, light settings) on 4 vCPUs (AMD EPYC), summing to 29 s.", "r²SCAN single point (7 atoms, 784 k-points): 7 s on 16 vCPUs (AMD EPYC).", "r²SCAN relaxation, 2 runs (7 atoms): 12 s (320 k-points, 7 steps) and 12 s (784 k-points, 4 steps) on 16 vCPUs (AMD EPYC).", "r²SCAN single point with band energies (7 atoms, 400 k-points, bands at 465 k-points): 8 s on 16 vCPUs (AMD EPYC).", "Together these used 13 vCPU-minutes."]}}